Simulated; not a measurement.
{"material": "amorphous Sb₅Se₉₀Te₅", "family": "selector and phase-change alloys", "design": {"base": "Se", "second": "Te", "second_percent": 5, "third": "Sb", "third_percent": 5, "fourth": null, "fourth_percent": 0}, "nominal_atomic_percent": {"Sb": 5.0, "Se": 90.0, "Te": 5.0}, "method": "One cell of this glass, which learned potentials quenched from the melt and DFT then relaxed. One cell's values scatter about the glass's. The melts were cooled under a load, which was chosen to bring six trial glasses near their measured densities. So fast a quench leaves more disorder than a real glass has, and the composition may really crystallise or unmix. VASP then calculated the cells in r²SCAN+rVV10 at one k-point, without spin. A cell counts as relaxed if no force is over 0.15 eV/Å. A learned potential proposes how the ions follow a strain or a field, and directions in which it slides are pinned. That can leave one cell's modulus a fifth too high. The moduli are Voigt's averages, an upper bound. Neighbours are counted within 0.4 Å of the sum of their covalent radii but not across four-membered rings, and their means are over the atoms. The mean bond length averages each kind of bond's median. The formation energy is from the elements' crystals and molecules, whose runs had their own cutoff and k-meshes, with no correction. The electrons' responses are plain r²SCAN's. The spectrum is of independent electrons on a finer mesh, with the empty bands raised by HSE06's shift. Tauc's line is fitted where α is 100,000 to 400,000 per cm. The index is at 1550 nm, from that spectrum alone. The index leaves out the defects' absorption, below the Tauc gap or under 0.25 eV in r²SCAN. A nearly gapless cell's index can be a fifth from the others'.", "check_against_measurements": {"summary": "Against measurements on chalcogenide films and glasses, this method's mean error, and its root-mean-square error in a change, were: density 3% low and 4% (32 cases, and 1 with no value); Young's modulus 14% low and 20% (32 cases); index 7% high and 11% (18 cases); dielectric constant κ 4% high and 24% (8 cases, and 2 with no value); Tauc gap 22% low and 29% (27 cases). Over amorphous materials of all sorts, they were 1% high and 2% for 50 bond lengths, and 1% high and 13% for 53 coordination numbers. Between like materials the Tauc gap did no better than predicting no change. There were too few cases to judge dielectric constant κ. No formation energy or thermal conductivity was compared.", "properties": {"density": {"bar": "met", "least_change_taken_as_resolved": "10%"}, "Young's modulus": {"bar": "missed, with an error in a change of 20%, against a bar of 13% and 44% for predicting no change", "least_change_taken_as_resolved": "22%"}, "refractive index": {"bar": "missed, with an error in a change of 11%, against a bar of 3.5% and 22% for predicting no change", "least_change_taken_as_resolved": "13%"}, "mean bond length": {"bar": "missed, with an error in a change of 2.7% among films, against a bar of 2% and 22% for predicting no change", "least_change_taken_as_resolved": "4%"}, "mean coordination number": {"bar": "missed, with an error in a change of 13% (15% among films), against a bar of 10% and 69% for predicting no change", "least_change_taken_as_resolved": "17%"}}, "failed": {"Tauc gap, between like materials": "an error in a change of 29%, against a bar of 9% and 24% for predicting no change"}}, "atoms_in_the_cell": {"Sb": 6, "Se": 91, "Te": 5}, "density_g_per_cm3": 4.497, "youngs_modulus_gpa": 14.643, "mean_coordination": 2.118, "mean_bond_length_angstrom": 2.456, "formation_energy_ev_per_atom": 0.062, "static_dielectric_constant": 12.769, "refractive_index": 3.003, "tauc_gap_ev": 1.228, "bulk_modulus_gpa": 10.86, "shear_modulus_gpa": 5.741, "electronic_dielectric_constant": 9.415, "hse06_gap_between_levels_at_gamma_ev": 0.757, "failures": [], "structure_from_the_learned_potential": {"cubic_cell_side_angstrom": 14.674, "positions_angstrom": {"Sb": [[11.286, 5.482, 12.279], [9.091, 0.327, 2.918], [13.871, 14.004, 9.174], [13.456, 7.213, 2.821], [6.516, 8.86, 8.029], [7.852, 6.847, 11.609]], "Se": [[11.681, 2.742, 6.612], [1.008, 1.438, 11.471], [3.641, 10.595, 6.91], [3.105, 1.57, 12.39], [6.101, 8.782, 11.23], [1.258, 9.034, 13.629], [1.942, 6.159, 5.569], [13.113, 12.338, 7.299], [1.25, 13.93, 4.422], [12.701, 5.681, 14.587], [5.986, 9.791, 1.666], [6.536, 3.904, 2.461], [6.946, 8.115, 5.318], [0.732, 11.919, 3.32], [7.425, 10.923, 4.389], [12.468, 8.1, 5.067], [7.9, 13.225, 6.425], [0.975, 12.19, 11.576], [11.176, 6.781, 1.35], [8.883, 3.152, 9.682], [10.154, 13.419, 5.634], [8.021, 0.584, 7.788], [4.796, 13.564, 3.764], [1.388, 8.101, 4.336], [11.768, 13.731, 0.151], [4.058, 12.015, 13.775], [2.162, 5.292, 10.115], [0.921, 1.022, 2.841], [6.188, 4.845, 11.637], [10.294, 3.546, 4.873], [3.205, 3.788, 13.409], [12.013, 3.0, 12.02], [12.376, 13.596, 2.47], [7.321, 6.495, 8.534], [2.676, 11.315, 2.155], [6.243, 5.714, 5.729], [4.171, 13.149, 11.704], [4.579, 0.198, 9.043], [10.817, 4.521, 9.441], [5.758, 6.501, 0.233], [2.29, 8.918, 11.511], [10.843, 11.201, 5.324], [12.742, 11.847, 13.889], [0.021, 10.649, 7.472], [8.074, 3.455, 11.852], [11.581, 1.106, 2.791], [4.023, 8.311, 7.396], [0.128, 1.173, 7.582], [5.698, 14.372, 1.737], [4.773, 8.625, 0.012], [13.774, 9.544, 1.797], [7.939, 6.989, 14.281], [11.436, 0.275, 9.203], [14.089, 9.43, 9.451], [1.489, 4.94, 12.387], [3.526, 1.899, 5.455], [1.982, 4.176, 2.455], [8.809, 10.213, 11.0], [2.196, 0.623, 0.932], [9.692, 14.552, 12.288], [13.627, 11.082, 11.019], [2.775, 7.909, 2.396], [10.411, 9.026, 12.23], [0.355, 4.282, 9.039], [9.312, 7.884, 5.125], [9.503, 10.698, 3.416], [7.976, 10.201, 0.421], [3.868, 2.406, 9.212], [4.706, 11.664, 9.984], [10.41, 13.213, 10.4], [2.579, 11.429, 8.809], [4.422, 3.312, 7.035], [14.165, 0.513, 13.061], [9.803, 3.684, 0.965], [11.059, 8.098, 8.567], [4.075, 7.441, 11.582], [0.742, 4.48, 4.452], [7.757, 13.541, 13.096], [13.271, 2.472, 13.988], [5.434, 0.351, 5.412], [8.476, 1.8, 0.763], [8.348, 12.517, 0.506], [13.472, 6.654, 11.4], [5.228, 5.444, 3.626], [12.267, 5.899, 5.933], [4.331, 1.565, 1.332], [6.867, 0.052, 9.709], [8.497, 1.985, 4.829], [1.691, 6.167, 1.241], [13.535, 6.12, 9.109], [8.598, 5.093, 2.502]], "Te": [[11.65, 9.644, 0.063], [9.791, 6.223, 7.164], [9.769, 10.233, 8.533], [13.343, 1.043, 5.484], [1.549, 11.567, 14.262]]}}, "structure_relaxed_by_dft": {"cubic_cell_side_angstrom": 14.673, "positions_angstrom": {"Sb": [[11.353, 5.473, 12.454], [9.055, 0.477, 2.871], [13.861, 13.916, 9.183], [13.325, 7.373, 2.748], [6.174, 8.667, 8.792], [7.853, 6.588, 11.655]], "Se": [[11.904, 2.557, 6.772], [1.146, 1.308, 11.27], [3.394, 9.897, 7.051], [3.175, 1.452, 12.313], [5.933, 8.502, 11.537], [1.19, 8.907, 13.555], [1.632, 6.513, 5.665], [13.022, 12.202, 7.376], [1.573, 13.959, 4.303], [12.797, 5.708, 14.623], [5.999, 9.559, 1.516], [6.875, 4.443, 3.681], [6.986, 8.817, 5.631], [0.916, 12.031, 3.136], [7.463, 11.141, 3.993], [12.253, 8.099, 5.017], [8.005, 13.205, 6.412], [1.004, 12.15, 11.571], [11.116, 6.84, 1.199], [8.929, 3.001, 9.603], [10.217, 13.407, 5.518], [8.134, 0.481, 7.806], [4.91, 13.693, 3.376], [1.103, 8.329, 4.223], [11.689, 13.689, 0.278], [4.197, 11.676, 13.551], [1.921, 5.092, 9.925], [1.165, 1.155, 2.89], [6.205, 4.581, 11.669], [10.462, 3.52, 5.154], [3.176, 3.768, 13.165], [11.772, 2.904, 12.147], [12.439, 13.731, 2.59], [7.235, 6.338, 8.633], [2.872, 11.195, 2.145], [5.14, 7.242, 5.284], [4.272, 12.964, 11.591], [4.729, 0.172, 8.899], [10.695, 4.536, 9.294], [5.672, 6.156, 0.108], [2.181, 8.683, 11.457], [10.843, 11.181, 5.282], [12.776, 11.952, 13.892], [14.626, 10.546, 7.441], [8.161, 3.291, 11.812], [11.561, 1.231, 2.676], [3.672, 7.967, 8.398], [0.252, 0.98, 7.547], [5.735, 14.506, 1.307], [4.669, 8.337, 0.031], [13.433, 9.823, 2.04], [7.872, 6.699, 14.348], [11.396, 0.144, 9.165], [14.128, 9.332, 9.488], [1.306, 4.689, 12.24], [4.17, 2.243, 5.154], [2.188, 4.247, 2.871], [8.66, 10.055, 11.184], [2.267, 0.869, 0.842], [9.789, 14.433, 12.412], [13.664, 10.993, 11.044], [2.596, 8.058, 2.355], [10.606, 9.043, 12.129], [0.056, 4.22, 8.872], [9.021, 7.948, 5.077], [9.554, 10.636, 3.313], [7.945, 10.025, 0.205], [4.195, 2.437, 8.928], [4.75, 11.609, 9.739], [10.443, 13.115, 10.489], [2.559, 11.398, 8.626], [5.164, 3.33, 6.922], [14.258, 0.502, 12.908], [9.79, 3.847, 1.175], [10.904, 8.296, 8.528], [3.913, 7.131, 11.798], [0.635, 4.674, 4.612], [7.73, 13.531, 13.039], [13.385, 2.465, 13.834], [5.778, 0.352, 5.064], [8.212, 2.158, 1.023], [8.163, 12.372, 0.399], [13.476, 6.571, 11.404], [5.455, 6.295, 3.189], [12.244, 5.99, 6.075], [4.429, 1.785, 1.103], [6.948, 14.578, 9.724], [8.628, 1.994, 4.99], [1.84, 6.007, 1.373], [13.345, 6.173, 9.059], [8.935, 5.313, 2.978]], "Te": [[11.626, 9.689, 14.574], [9.735, 6.21, 7.303], [9.418, 10.268, 8.666], [13.486, 0.961, 5.441], [1.69, 11.432, 14.15]]}}, "run_times": ["melt and quench on a learned NEP in LAMMPS, and an anneal on PET-MAD-S 1.6, 6 runs (97 to 102 atoms): 864 to 1,047 s each on 4 vCPUs (AMD EPYC).", "r²SCAN+rVV10 relaxation in VASP, 6 runs (97 to 102 atoms): 481 to 3,377 s each on 16 vCPUs (AMD EPYC, Intel Xeon).", "r²SCAN response to a field in VASP, 3 runs (97 to 102 atoms): 1,640 to 2,433 s each on 16 vCPUs (AMD EPYC, Intel Xeon).", "r²SCAN+rVV10 force constants in VASP, 2 runs (97 to 102 atoms): 324 to 562 s each on 16 vCPUs (AMD EPYC).", "r²SCAN+rVV10 elastic constants in VASP, 5 runs (97 to 102 atoms): 701 to 1,330 s each on 16 vCPUs (AMD EPYC, Intel Xeon).", "HSE06 levels in VASP, 4 runs (97 to 102 atoms): 132 to 1,273 s each on 16 vCPUs (AMD EPYC, Intel Xeon).", "r²SCAN optical spectrum in VASP, 4 runs (97 to 102 atoms): 319 to 632 s each on 16 vCPUs (AMD EPYC, Intel Xeon).", "r²SCAN response to a field in VASP, with no result: 83 s on 16 vCPUs (AMD EPYC).", "r²SCAN+rVV10 force constants in VASP, with no result: 538 s on 16 vCPUs (AMD EPYC).", "r²SCAN+rVV10 elastic constants in VASP, with no result: 323 s on 16 vCPUs (AMD EPYC)."]}